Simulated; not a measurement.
{"material": "SrSn₀.₂₅Ti₀.₇₅O₃/La₀.₅Bi₀.₅ScO₃ on La₀.₅Bi₀.₅ScO₃(001)", "family": "junctions of perovskite oxides", "design": {"substrate": "La0.5Bi0.5ScO3", "face": "001", "first": "SrSn0.25Ti0.75O3", "second": "La0.5Bi0.5ScO3"}, "junction": "SrSn₀.₂₅Ti₀.₇₅O₃/La₀.₅Bi₀.₅ScO₃ on La₀.₅Bi₀.₅ScO₃(001)", "structure": "perovskite", "substrate": "La₀.₅Bi₀.₅ScO₃", "face": "(001)", "method": {"program": "dft", "version": "0.2.0 for most permittivities and relaxations of superlattices", "settings": "PAW at 520 eV. Each layer is relaxed in r²SCAN as a strained bulk crystal. Its band edges are those of a dielectric-dependent hybrid, which is PBE0 with its share of exact exchange set once to the inverse of the layer's electronic permittivity in r²SCAN. r²SCAN adds the shifts from a finer k-mesh and from spin–orbit coupling. The potentials at the atoms of an r²SCAN superlattice line up the two layers, whose middles are held while the interfaces relax, and the barriers are the mean of its two interfaces'."}, "check_against_measurements": {"summary": "The barrier for holes was compared with five measured junctions (Schafranek et al., 2011; Treske et al., 2015; Baniecki et al., 2017; Kim et al., 2019; Hoffmann et al., 2026), which are too few for a verdict. Two of the five are photoemission values that their authors think 0.3 and 0.4 eV too small, and two more junctions were left out since laboratories disagree. Its mean error was 0.58 eV in a value, more than the measured values' mean size of 0.34 eV, and 0.43 eV in a change between two junctions, which beats predicting no change (0.73 eV) only through one of the five. Two barriers calculated as 1.1 eV were measured as 0.16 and 0.30 eV, and one calculated as −0.54 eV as 0.15 eV. HSE06, which hadn't been chosen beforehand, did better on the same five, with 0.37 eV in a value and 0.16 eV in a change. The barrier for electrons did worse than predicting no change, with a mean error of 1.2 eV on six junctions, whose values were derived from valence offsets and gaps, or from tunnelling fits that their authors call underestimates (Kim et al., 2017 and 2019; Cho et al., 2021). Alloys and the gaps are unchecked.", "properties": {"barrier for holes": {"bar": "missed, with too few cases, an error in a change of 0.43 eV, against a bar of 0.35 and 0.73 for predicting no change, and an error in a value of 0.58 eV, against a bar of 0.17", "least_change_taken_as_resolved": "0.75 eV"}}, "failed": {"barrier for electrons": "an error in a change of 0.83 eV, against a bar of 0.13 and 0.27 for predicting no change"}}, "warnings": "An alloy is one small ordered cell, the interfaces are undoped, and the atoms don't vibrate. Whether a layer could be grown, or would relax its strain, separate or take another structure, is untested. Each bulk layer keeps a centre of inversion, so a ferroelectric is calculated unpolarised. The superlattice's free planes can polarise. In five junctions with a titanate, barring their moves in the plane changed the r²SCAN line-up by up to 0.05 eV. Relaxed in the DFT code's r²SCAN, eleven alloys' lattice constants lay from 0.1% below to 0.8% above the interpolated ones, so an alloy's strains can be out by that much. Two B cations in equal amounts are in rock-salt order, whose gap may be far from a random alloy's. The layers share an AO plane at one interface and a BO₂ plane at the other, and the barriers are the mean of the two. Those planes leave no charge even where the cations' valences differ, so any electron gas is left out.", "definitions": "The barrier for electrons is the second layer's conduction edge less the first's, and that for holes is the first's valence edge less the second's. Of the four methods, the last is the result, and the only one that the check against measurements speaks of. The substrate only sets the lattice in the plane. Strain is positive under tension, against a lattice that in an alloy is interpolated linearly between calculated ones.", "barriers_from_the_first_layer_into_the_second_eV": {"r²SCAN": {"electrons": 1.586, "holes": -0.433}, "HSE06": {"electrons": 1.46, "holes": -0.671}, "dielectric-dependent hybrid": {"electrons": 1.453, "holes": -0.659}, "that hybrid with spin–orbit coupling": {"electrons": 0.792, "holes": -0.659}}, "calculated_alignment": "staggered (type II)", "layers": [{"material": "SrSn₀.₂₅Ti₀.₇₅O₃", "is_an_ordered_model_of_an_alloy": true, "strains_along_the_cell_vectors_in_the_plane_percent": [2.55, 2.55], "principal_strains_in_the_plane_percent": [2.55, 2.55], "strain_along_the_growth_percent": -1.59, "mean_bonds_A": {"Sn–O": 2.054, "Ti–O": 1.987}, "mean_B_O_B_angles_degrees": {"in the plane": 170.3, "across the plane": 165.4}, "electronic_permittivity_r2scan": 5.1, "share_of_exact_exchange": 0.196, "orbitals_of_the_edges_r2scan": {"valence": {"O 2p": 0.997}, "conduction": {"O 2p": 0.009, "Ti 3d": 0.99}}, "gap_eV": {"r²SCAN": 2.365, "HSE06": 3.461, "dielectric-dependent hybrid": 3.709, "that hybrid with spin–orbit coupling": 3.708}, "structure_before_relaxing_A": {"symbols": ["O", "O", "O", "O", "O", "O", "O", "O", "O", "O", "O", "O", "Sn", "Ti", "Ti", "Ti", "Sr", "Sr", "Sr", "Sr"], "cell": [[5.715, 0.0, 0.0], [0.0, 5.715, 0.0], [0.0, 0.0, 7.763903]], "positions": [[1.285875, 1.571625, -0.194083], [4.143375, 1.285875, 0.194083], [1.571625, 4.429125, -0.194083], [4.429125, 4.143375, 0.194083], [0.285771, 0.0, 1.940976], [2.571729, 2.8575, 1.940976], [1.285875, 1.571625, 4.076035], [4.143375, 1.285875, 3.687869], [1.571625, 4.429125, 4.076035], [4.429125, 4.143375, 3.687869], [-0.285771, 0.0, 5.822927], [3.143271, 2.8575, 5.822927], [0.0, 0.0, 0.0], [2.8575, 2.8575, 0.0], [0.0, 0.0, 3.881952], [2.8575, 2.8575, 3.881952], [2.8575, 0.0, 1.940976], [0.0, 2.8575, 1.940976], [2.8575, 0.0, 5.822927], [0.0, 2.8575, 5.822927]]}, "structure_after_relaxing_A": {"symbols": ["O", "O", "O", "O", "O", "O", "O", "O", "O", "O", "O", "O", "Sn", "Ti", "Ti", "Ti", "Sr", "Sr", "Sr", "Sr"], "cell": [[5.715, 0.0, 0.0], [0.0, 5.715, 0.0], [0.003117, 0.000149, 7.75634]], "positions": [[1.463559, 1.463397, 7.572107], [4.250725, 1.459533, 0.17995], [1.467392, 4.255616, 7.57639], [4.254558, 4.251752, 0.184234], [0.264425, 0.003804, 1.995027], [2.624035, 2.854327, 1.95265], [1.43179, 1.429364, 4.039294], [4.288458, 1.431631, 3.720853], [1.429659, 4.283518, 4.035487], [4.286327, 4.285785, 3.717046], [5.453692, -0.003655, 5.761313], [3.094082, 2.860822, 5.803691], [-0.0, -0.0, -0.0], [2.8575, 2.8575, -0.0], [0.001559, 7.4e-05, 3.87817], [2.859059, 2.857574, 3.87817], [2.862556, 0.000132, 1.976804], [-0.001367, 2.857283, 1.978013], [2.855562, 1.7e-05, 5.779536], [0.004484, 2.857866, 5.778327]]}}, {"material": "La₀.₅Bi₀.₅ScO₃", "is_an_ordered_model_of_an_alloy": true, "strains_along_the_cell_vectors_in_the_plane_percent": [0.0, 0.0], "principal_strains_in_the_plane_percent": [0.0, 0.0], "strain_along_the_growth_percent": 0.16, "mean_bonds_A": {"Sc–O": 2.114}, "mean_B_O_B_angles_degrees": {"in the plane": 146.1, "across the plane": 146.1}, "electronic_permittivity_r2scan": 5.33, "share_of_exact_exchange": 0.188, "orbitals_of_the_edges_r2scan": {"valence": {"O 2p": 0.802, "La 5d": 0.007, "La 4f": 0.01, "Bi 6s": 0.16, "Bi 6p": 0.013}, "conduction": {"O 2s": 0.057, "O 2p": 0.153, "Sc 3d": 0.211, "La 5d": 0.021, "La 4f": 0.03, "Bi 6p": 0.515}}, "gap_eV": {"r²SCAN": 3.518, "HSE06": 4.249, "dielectric-dependent hybrid": 4.503, "that hybrid with spin–orbit coupling": 3.841}, "structure_before_relaxing_A": {"symbols": ["O", "O", "O", "O", "O", "O", "O", "O", "O", "O", "O", "O", "Sc", "Sc", "Sc", "Sc", "La", "Bi", "La", "Bi"], "cell": [[5.715, 0.0, 0.0], [0.0, 5.715, 0.0], [0.0, 0.0, 8.082]], "positions": [[1.285875, 1.571625, -0.202056], [4.143375, 1.285875, 0.202056], [1.571625, 4.429125, -0.202056], [4.429125, 4.143375, 0.202056], [0.285742, 0.0, 2.0205], [2.571758, 2.8575, 2.0205], [1.285875, 1.571625, 4.243056], [4.143375, 1.285875, 3.838944], [1.571625, 4.429125, 4.243056], [4.429125, 4.143375, 3.838944], [-0.285742, 0.0, 6.0615], [3.143242, 2.8575, 6.0615], [0.0, 0.0, 0.0], [2.8575, 2.8575, 0.0], [0.0, 0.0, 4.041], [2.8575, 2.8575, 4.041], [2.8575, 0.0, 2.0205], [0.0, 2.8575, 2.0205], [2.8575, 0.0, 6.0615], [0.0, 2.8575, 6.0615]]}, "structure_after_relaxing_A": {"symbols": ["O", "O", "O", "O", "O", "O", "O", "O", "O", "O", "O", "O", "Sc", "Sc", "Sc", "Sc", "La", "Bi", "La", "Bi"], "cell": [[5.715, 0.0, 0.0], [0.0, 5.715, 0.0], [0.0, 0.0, 8.095219]], "positions": [[1.134946, 1.727831, 7.595551], [3.952034, 1.107837, 0.348585], [1.762966, 4.607163, 7.746634], [4.580054, 3.987169, 0.499668], [0.543138, 0.193745, 2.023805], [2.218778, 3.004844, 2.023805], [1.134946, 1.727831, 4.547277], [3.952034, 1.107837, 3.699024], [1.762966, 4.607163, 4.396194], [4.580054, 3.987169, 3.547942], [5.171862, -0.193745, 6.071414], [3.496222, 2.710156, 6.071414], [0.0, 0.0, -0.0], [2.8575, 2.8575, -0.0], [0.0, 0.0, 4.047609], [2.8575, 2.8575, 4.047609], [2.888488, -0.229472, 2.023805], [-0.061636, 2.673744, 2.023805], [2.826512, 0.229472, 6.071414], [0.061636, 3.041256, 6.071414]]}}], "superlattice": {"thicknesses_A": {"La₀.₅Bi₀.₅ScO₃": 22.3, "SrSn₀.₂₅Ti₀.₇₅O₃": 25.2}, "atoms_held": [1, 3, 6, 8, 11, 14, 17, 20, 23, 26, 29, 31, 34, 36, 39, 42, 45, 48, 51, 53, 56, 59, 63, 66, 70, 73, 76, 79, 82, 85, 89, 92, 95, 98, 102, 105, 108, 111, 115, 118], "structure_before_relaxing_A": {"symbols": ["O", "O", "O", "O", "O", "O", "O", "O", "O", "O", "O", "O", "O", "O", "O", "O", "O", "O", "O", "O", "O", "O", "O", "O", "O", "O", "O", "O", "O", "O", "O", "O", "O", "Sc", "Sc", "Sc", "Sc", "Sc", "Sc", "Sc", "Sc", "Sc", "Sc", "Sc", "La", "La", "La", "Bi", "Bi", "Bi", "La", "La", "Bi", "Bi", "Bi", "O", "O", "O", "O", "O", "O", "O", "O", "O", "O", "O", "O", "O", "O", "O", "O", "O", "O", "O", "O", "O", "O", "O", "O", "O", "O", "O", "O", "O", "O", "O", "O", "O", "O", "O", "O", "O", "O", "O", "Sn", "Sn", "Sn", "Ti", "Ti", "Ti", "Ti", "Ti", "Ti", "Ti", "Ti", "Ti", "Ti", "Sr", "Sr", "Sr", "Sr", "Sr", "Sr", "Sr", "Sr", "Sr", "Sr", "Sr", "Sr", "Sr"], "cell": [[5.715, 0.0, 0.0], [0.0, 5.715, 0.0], [0.01013, 0.000484, 47.469957]], "positions": [[1.145076, 1.728315, 46.970289], [1.134946, 1.727831, 7.595551], [1.134946, 1.727831, 15.69077], [3.952034, 1.107837, 8.443804], [3.952034, 1.107837, 16.539023], [1.773096, 4.607647, 47.121372], [1.762966, 4.607163, 7.746634], [1.762966, 4.607163, 15.841853], [4.580054, 3.987169, 8.594887], [4.580054, 3.987169, 16.690106], [0.543138, 0.193745, 2.023805], [0.543138, 0.193745, 10.119024], [0.543138, 0.193745, 18.214243], [2.218778, 3.004844, 2.023805], [2.218778, 3.004844, 10.119024], [2.218778, 3.004844, 18.214243], [1.134946, 1.727831, 4.547277], [1.134946, 1.727831, 12.642496], [1.134946, 1.727831, 20.737715], [3.952034, 1.107837, 3.699024], [3.952034, 1.107837, 11.794243], [3.952034, 1.107837, 19.889462], [1.762966, 4.607163, 4.396194], [1.762966, 4.607163, 12.491413], [1.762966, 4.607163, 20.586632], [4.580054, 3.987169, 3.547942], [4.580054, 3.987169, 11.643161], [4.580054, 3.987169, 19.73838], [5.171862, 5.521255, 6.071414], [5.171862, 5.521255, 14.166633], [3.496222, 2.710156, 6.071414], [3.496222, 2.710156, 14.166633], [3.496222, 2.710156, 22.261852], [-0.0, -0.0, 0.0], [5.715, 5.715, 8.095219], [5.715, 5.715, 16.190438], [2.8575, 2.8575, 8.095219], [2.8575, 2.8575, 16.190438], [5.715, 5.715, 4.047609], [5.715, 5.715, 12.142828], [5.715, 5.715, 20.238047], [2.8575, 2.8575, 4.047609], [2.8575, 2.8575, 12.142828], [2.8575, 2.8575, 20.238047], [2.888488, 5.485528, 2.023805], [2.888488, 5.485528, 10.119024], [2.888488, 5.485528, 18.214243], [5.653364, 2.673744, 2.023805], [5.653364, 2.673744, 10.119024], [5.653364, 2.673744, 18.214243], [2.826512, 0.229472, 6.071414], [2.826512, 0.229472, 14.166633], [0.061636, 3.041256, 6.071414], [0.061636, 3.041256, 14.166633], [0.061636, 3.041256, 22.261852], [1.461221, 1.463285, 24.016704], [1.464338, 1.463434, 31.773044], [1.467455, 1.463583, 39.529384], [4.251504, 1.45957, 24.380887], [4.254621, 1.459719, 32.137227], [4.257738, 1.459868, 39.893567], [4.250725, 1.459533, 0.17995], [1.465054, 4.255504, 24.020987], [1.468171, 4.255653, 31.777327], [1.471288, 4.255802, 39.533667], [4.255337, 4.251789, 24.385171], [4.258454, 4.251938, 32.141511], [4.261571, 4.252087, 39.897851], [4.254558, 4.251752, 0.184234], [0.265204, 0.003841, 26.195964], [0.268321, 0.00399, 33.952304], [0.271438, 0.004139, 41.708644], [2.624814, 2.854364, 26.153587], [2.627931, 2.854513, 33.909927], [2.631048, 2.854662, 41.666267], [1.432569, 1.429401, 28.240231], [1.435686, 1.42955, 35.996571], [1.438803, 1.429699, 43.752911], [4.289237, 1.431668, 27.92179], [4.292354, 1.431817, 35.67813], [4.295471, 1.431966, 43.43447], [1.430438, 4.283555, 28.236424], [1.433555, 4.283704, 35.992764], [1.436672, 4.283853, 43.749104], [4.287106, 4.285822, 27.917983], [4.290223, 4.285971, 35.674323], [4.29334, 4.28612, 43.430663], [5.451354, 5.711233, 22.20591], [5.454471, 5.711382, 29.96225], [5.457588, 5.711531, 37.71859], [5.460705, 5.71168, 45.47493], [3.094861, 2.860859, 30.004628], [3.097978, 2.861008, 37.760968], [3.101095, 2.861157, 45.517308], [5.715779, 5.715037, 24.200937], [5.718896, 5.715186, 31.957277], [5.722013, 5.715335, 39.713617], [2.858279, 2.857537, 24.200937], [2.861396, 2.857686, 31.957277], [2.864513, 2.857835, 39.713617], [2.8575, 2.8575, -0.0], [5.717338, 5.715111, 28.079107], [5.720455, 5.71526, 35.835447], [5.723572, 5.715409, 43.591787], [2.859838, 2.857611, 28.079107], [2.862955, 2.85776, 35.835447], [2.866072, 2.857909, 43.591787], [2.863335, 5.715169, 26.177741], [2.866452, 5.715318, 33.934081], [2.869569, 0.000467, 41.690421], [5.714412, 2.85732, 26.17895], [5.717529, 2.857469, 33.93529], [5.720646, 2.857618, 41.69163], [2.853224, 5.714905, 22.224133], [2.856341, 5.715054, 29.980473], [2.859458, 5.715203, 37.736813], [2.862575, 5.715352, 45.493153], [5.720263, 2.857903, 29.979264], [0.00838, 2.858052, 37.735604], [0.011497, 2.858201, 45.491944]]}, "structure_after_relaxing_A": {"symbols": ["O", "O", "O", "O", "O", "O", "O", "O", "O", "O", "O", "O", "O", "O", "O", "O", "O", "O", "O", "O", "O", "O", "O", "O", "O", "O", "O", "O", "O", "O", "O", "O", "O", "Sc", "Sc", "Sc", "Sc", "Sc", "Sc", "Sc", "Sc", "Sc", "Sc", "Sc", "La", "La", "La", "Bi", "Bi", "Bi", "La", "La", "Bi", "Bi", "Bi", "O", "O", "O", "O", "O", "O", "O", "O", "O", "O", "O", "O", "O", "O", "O", "O", "O", "O", "O", "O", "O", "O", "O", "O", "O", "O", "O", "O", "O", "O", "O", "O", "O", "O", "O", "O", "O", "O", "O", "Sn", "Sn", "Sn", "Ti", "Ti", "Ti", "Ti", "Ti", "Ti", "Ti", "Ti", "Ti", "Ti", "Sr", "Sr", "Sr", "Sr", "Sr", "Sr", "Sr", "Sr", "Sr", "Sr", "Sr", "Sr", "Sr"], "cell": [[5.715, 0.0, 0.0], [0.0, 5.715, 0.0], [0.01013, 0.000484, 47.469957]], "positions": [[1.374747, 1.643515, 47.194532], [1.134946, 1.727831, 7.595551], [1.135778, 1.731985, 15.690468], [3.952034, 1.107837, 8.443804], [3.943408, 1.087781, 16.522971], [1.752917, 4.464376, 47.259585], [1.762966, 4.607163, 7.746634], [1.77382, 4.607302, 15.834834], [4.580054, 3.987169, 8.594887], [4.599047, 3.973289, 16.669756], [0.553941, 0.179556, 2.036158], [0.543138, 0.193745, 10.119024], [0.552064, 0.185715, 18.193027], [2.485951, 2.972744, 1.944652], [2.218778, 3.004844, 10.119024], [2.246238, 3.016699, 18.195767], [1.187799, 1.708998, 4.58354], [1.134946, 1.727831, 12.642496], [1.174047, 1.684872, 20.54539], [4.076264, 1.236529, 3.547807], [3.952034, 1.107837, 11.794243], [3.980583, 1.121684, 19.877696], [1.783474, 4.632268, 4.346803], [1.762966, 4.607163, 12.491413], [1.622336, 4.462685, 20.626113], [4.517045, 4.069943, 3.544423], [4.580054, 3.987169, 11.643161], [4.53192, 4.024878, 19.700004], [5.165814, 5.557343, 6.061011], [5.171862, 5.521255, 14.166633], [3.508124, 2.687449, 6.056359], [3.496222, 2.710156, 14.166633], [2.905409, 2.827883, 22.342174], [0.054673, -0.011784, 0.04421], [5.715, 5.715, 8.095219], [5.71817, 5.707973, 16.184083], [2.8575, 2.8575, 8.095219], [2.877382, 2.860184, 16.180098], [5.734777, 5.712862, 4.026203], [5.715, 5.715, 12.142828], [5.707531, 5.71704, 20.222122], [2.827636, 2.885759, 4.012222], [2.8575, 2.8575, 12.142828], [2.927456, 2.823319, 20.185451], [2.874266, 5.502847, 1.973672], [2.888488, 5.485528, 10.119024], [2.902175, 5.492118, 18.191611], [5.346159, 2.630182, 1.963895], [5.653364, 2.673744, 10.119024], [5.70694, 2.666913, 18.234593], [2.820138, 0.22524, 6.077434], [2.826512, 0.229472, 14.166633], [0.053955, 3.004783, 6.064293], [0.061636, 3.041256, 14.166633], [0.600434, 3.082725, 22.180258], [1.250735, 1.625937, 24.00572], [1.464338, 1.463434, 31.773044], [1.5555, 1.384708, 39.538952], [4.063299, 1.356405, 24.4779], [4.254621, 1.459719, 32.137227], [4.351709, 1.56029, 39.902532], [4.138542, 1.331994, 0.412439], [1.524745, 4.412999, 24.000959], [1.468171, 4.255653, 31.777327], [1.388296, 4.176401, 39.528682], [4.303407, 4.178072, 24.528668], [4.258454, 4.251938, 32.141511], [4.169294, 4.350646, 39.891651], [4.477918, 4.072343, 0.396474], [0.257029, 0.092253, 26.202282], [0.268321, 0.00399, 33.952304], [0.289802, -0.06976, 41.722748], [2.547929, 2.924696, 26.178989], [2.627931, 2.854513, 33.909927], [2.624003, 2.829791, 41.671404], [1.458969, 1.472316, 28.271663], [1.435686, 1.42955, 35.996571], [1.386632, 1.441658, 43.783952], [4.231238, 1.475853, 27.917295], [4.292354, 1.431817, 35.67813], [4.318034, 1.406157, 43.423243], [1.37706, 4.33107, 28.264382], [1.433555, 4.283704, 35.992764], [1.510301, 4.281406, 43.795066], [4.307686, 4.323421, 27.91919], [4.290223, 4.285971, 35.674323], [4.271426, 4.254503, 43.41784], [5.287229, 5.603403, 22.242924], [5.429044, 5.785001, 29.964535], [5.457588, 5.711531, 37.71859], [5.427776, 5.64129, 45.484417], [3.098667, 2.909139, 30.012624], [3.097978, 2.861008, 37.760968], [3.198027, 2.811103, 45.546398], [5.668488, 5.751664, 24.190162], [5.718896, 5.715186, 31.957277], [5.724494, 5.736992, 39.728523], [2.978816, 2.884833, 24.289536], [2.861396, 2.857686, 31.957277], [2.863559, 2.890068, 39.723959], [2.717757, 2.860613, -0.008606], [5.698724, 5.549302, 28.082469], [5.720455, 5.71526, 35.835447], [5.715294, 5.910718, 43.632432], [2.849679, 2.696071, 28.104154], [2.862955, 2.85776, 35.835447], [2.879555, 3.047732, 43.60195], [2.816581, 5.614309, 26.227243], [2.866452, 5.715318, 33.934081], [2.863882, 0.122876, 41.674572], [5.74712, 2.762709, 26.191428], [5.717529, 2.857469, 33.93529], [5.73195, 2.966355, 41.682118], [2.845435, 5.902151, 22.260902], [2.853485, 5.643569, 30.013109], [2.859458, 5.715203, 37.736813], [2.878462, 5.87315, 45.457642], [5.705258, 2.786233, 30.010772], [0.00838, 2.858052, 37.735604], [-0.009623, 3.010121, 45.492087]]}}, "run_times": ["r²SCAN relaxation of a strained layer in the DFT code, 4 runs (20 atoms): 29 to 104 s each on 16 vCPUs (AMD EPYC, Intel Xeon).", "r²SCAN bands and permittivity of a strained layer in the DFT code, 2 runs (20 atoms): 70 to 224 s each on 16 vCPUs (AMD EPYC, Intel Xeon).", "r²SCAN, HSE06, dielectric-dependent hybrid and spin–orbit levels of a strained layer in the DFT code, 2 runs (20 atoms): 148 to 156 s each on 16 vCPUs (AMD EPYC).", "r²SCAN relaxation of the superlattice (120 atoms): 299 s on 16 vCPUs (AMD EPYC)."]}